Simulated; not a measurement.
{"formula": "LaTmO3", "space_group": "Pnma", "property": "point defect", "of": {"defect": "Mg on Tm's site"}, "method": {"name": "DD-RSH-CAM supercell at one k-point, with the atoms held where r²SCAN left them after a search in PBEsol, and corrected for its size", "program": "VASP 6.6.1, with our DFT code for the band gap and the permittivities, and pydefect 0.10.1 for the correction", "known_error": "Four deep acceptors' levels were 0.4 to 1.2 eV deeper than measured."}, "notes": ["Charges from +1 to −1 were calculated, in a supercell of 80 atoms whose images lie 11.7 Å apart. There, at one mean-value k-point, away from Γ, VASP relaxed nine defect structures with PBEsol, and then, with r²SCAN, the best at each charge that the defect held. A relaxation stops, often at its first step in the second functional, once it is predicted to gain under 4 meV more in the first or 8 meV in the second, and that gain is counted. One that runs out of steps may have up to 50 meV left. The size correction (after Kumagai and Oba) uses a static permittivity of 27 to 38 by axis.", "This Mg has no valence electron left to give once the defect's charge is −1, so at +1 the further holes are on the host's atoms. Only the nearest neighbours are listed, so longer bonds may be left out.", "In our tests on nine oxides of Zn, Cd or main-group metals, DD-RSH-CAM's gap was always wider than the measured one, by 0.7 eV on average. So this gap may be too wide, and levels may lie nearer one edge or both than is given.", "The remaining notes are on the crystal's structure and ground state.", "Tm is calculated as trivalent, with its 4f electrons held in the core, so their moment and levels are left out. Its PAW file is pslibrary's, regenerated with an added f projector that was set by agreement with VASP.", "Tm's empty 4f level may really lie below the conduction band, and narrow the gap.", "The gap in r²SCAN is usually too narrow, unless a real 4f level lies inside it."], "caution": "Some of these results are doubtful; see the notes after them.", "values": {"host_band_gap_eV": 7.75, "stable_charges": [1, -1], "transition_levels": [{"charges": "+1/-1", "above_valence_band_eV": 1.82, "below_conduction_band_eV": 5.93}]}, "structure": {"cell": {"a": 6.017, "b": 8.394, "c": 5.828}, "sites": [["La", "4c", 0.0487, 0.25, 0.4854], ["Tm", "4a", 0, 0, 0], ["O", "4c", 0.4485, 0.25, 0.6212], ["O", "8d", 0.196, 0.5645, 0.6944]], "relaxed_in": "r²SCAN", "starting_structure": "a calculated one from the Materials Project"}, "ground_state": {"method": "r²SCAN", "program": "our DFT code", "energy_above_hull_meV_per_atom": 0, "magnetic_order_without_4f_moments": "none"}, "notes_on_the_results": {"notes": ["VASP then ran DD-RSH-CAM on four of the defect's structures and on the perfect cell, with the atoms held. Those are the states that were stable in r²SCAN or might become so, and the hybrid hasn't tested any other charge. The valence-band top is the perfect cell's highest level, moved by r²SCAN's step from its k-point to the true top, and the gap of 7.7 eV is DD-RSH-CAM's by our DFT code. The 4f electrons of Tm are held in the core, so any band edge, level or trapping that they would bring is left out. DD-RSH-CAM's share of exact exchange falls from 100% at short range to 24% at long range, which is the inverse of the crystal's electronic permittivity, and is half way between at 0.3 Å.", "As the Fermi level rises through the gap, the defect's charge goes from +1 to −1. (+1/−1) lies 1.82 eV above the valence-band top and 5.93 eV below the conduction-band bottom. It takes more than one electron at once (negative U), and there the charge 0 lies 0.15 eV higher.", "Counting from the valence-band top, the study from r²SCAN's energies, in HSE06's gap of 6.4 eV, has (+1/0) at 0.72 eV; (0/−1) at 0.85 eV. That puts (+1/0) 5.73 eV and (0/−1) 5.60 eV below HSE06's conduction-band bottom. That study's energy at a charge of 0 isn't plain r²SCAN's, whose self-interaction tends to spread a carrier. The trapped hole's energy is taken from its orbital, as calculated in the same structure without that carrier.", "At a charge of −1, it has 6 O at 2.15 to 2.20 Å, where Tm had 6 O at 2.20 to 2.24 Å. At a charge of +1, it has 6 O at 2.00 to 2.25 Å, where Tm had 6 O at 2.20 to 2.24 Å, and 2 O atoms have moved 0.8 Å off their sites, and two O have formed a bond of 1.53 Å.", "At a charge of +1, DD-RSH-CAM leaves a force of 1.2 eV/Å, net of any in the perfect cell, on an atom, so that state might gain up to some tenths of an eV by relaxing. With self-interaction taken out, the study in r²SCAN traps a hole 0.85 eV from the valence-band top, at a charge of 0. Methods can differ by half an eV or more on such a carrier, even on one structure.", "Much of the conduction-band bottom lies on La, whose 4f levels r²SCAN misplaces, so the defect's levels are less sure than usual. Not every starting structure settled in the search for a distortion that traps a hole at a charge of −1, so a lower state at a charge of 0 may have been missed.", "The remaining notes are on the crystal's structure and ground state.", "Learned potentials relaxed some other structures of this formula and put them higher, and DFT didn't calculate them, so one may still be lower."]}, "run_times": {"this_property": ["Our DFT code, r²SCAN DFPT permittivity and Born charges with their ground state (20 atoms, 36 k-points, 144-point k-mesh for the field's response in a reduced basis): 9.3 min on 4 vCPUs (Intel Xeon Platinum 8488C).", "Our DFT code, RPA@r²SCAN dielectric matrix at one q-point with its ground state (20 atoms, 2 k-points, 1,228 empty bands, 150 eV screening cutoff): 17 s on 16 vCPUs (AMD EPYC).", "Our DFT code, DD-RSH-CAM single point (20 atoms, 24 k-points): 72 s on 16 vCPUs (Intel Xeon Platinum 8488C).", "Our DFT code, DD-RSH-CAM's screened stand-in single point with band energies (20 atoms, 24 k-points, bands at 2 k-points): 1.8 min on 16 vCPUs (Intel Xeon).", "Our DFT code, r²SCAN single point (20 atoms, 36 k-points): 16 s on 4 vCPUs (Intel Xeon Platinum 8259CL).", "Our DFT code, HSE06 single point with band energies (20 atoms, 24 k-points, bands at 2 k-points): 2.2 min on 16 vCPUs (Intel Xeon).", "Our DFT code, r²SCAN single point with band energies (20 atoms, 64 k-points, bands at 4 k-points): 24 s on 4 vCPUs (Intel Xeon 6975P-C).", "Our DFT code, r²SCAN DFPT Γ-point phonons, permittivity and Born charges with their ground state (20 atoms, 36 k-points, 144-point k-mesh for the field's response in a reduced basis): 3.9 min on 16 vCPUs (AMD EPYC).", "pydefect, finite-size charge corrections, 17 runs: 2 to 4 s each on 4 vCPUs (AMD EPYC), summing to 45 s.", "Its runs, timed or not, include those on the perfect crystal, and the semilocal search for the defect's structures."]}}